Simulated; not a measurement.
{"formula": "Bi2CuF12", "space_group": "P-1", "property": "refractive index and optical absorption", "method": {"name": "r²SCAN+rVV10 by independent particles, moved to HSE06's gap, without excitons, local fields, phonons or spin–orbit coupling", "program": "dft", "known_error": "We have no test on magnets, and in our tests on 54 other crystals with direct gaps over 1.2 eV, it missed the refractive index measured below the gap by 3% on average."}, "notes": ["The onsets share the error of HSE06's gap. In our tests on 44 magnetic insulators of 3d metals, HSE06 missed the measured gap, mostly an edge of absorption, by 0.7 eV on average, and was usually too wide.", "Coordinates of k are in the reciprocal axes of the conventional cell.", "The remaining notes are on the crystal's structure and ground state.", "Without a U, the gap in r²SCAN+rVV10 of a compound with moments on an open d shell can be several times too narrow.", "r²SCAN+rVV10 can choose the wrong magnetic order, or give one to a crystal that really has none."], "caution": "Some of these results are doubtful; see the notes after them.", "structure": {"cell": {"a": 4.984, "b": 5.402, "c": 8.594, "alpha": 75.24, "beta": 88.64, "gamma": 63.22}, "sites": [["Bi", "2i", 0.2174, 0.5189, 0.7236], ["Cu", "1a", 0, 0, 0], ["F", "2i", 0.1875, 0.2459, 0.9407], ["F", "2i", 0.183, 0.2491, 0.6174], ["F", "2i", 0.2208, 0.2427, 0.2804], ["F", "2i", 0.2576, 0.7512, 0.8755], ["F", "2i", 0.3017, 0.7588, 0.535], ["F", "2i", 0.3368, 0.7305, 0.2023]], "relaxed_in": "r²SCAN+rVV10", "starting_structure": "a guess, made by putting other elements into another crystal's structure, and relaxing or resizing it with learned potentials"}, "values": {"refractive_index_at_long_wavelengths": 1.72, "electronic_permittivity": 2.95, "refractive_index_at_589_nm": 1.79, "refractive_index_at_589_nm_by_polarisation": {"at 32° from c": 1.7, "at 13° from b": 1.71, "at 44° from a": 1.94}, "birefringence_at_long_wavelengths": 0.145, "birefringence_at_589_nm": 0.239, "abbe_number": 8.6, "onset_of_direct_absorption_at_1_per_μm_eV": 2.87, "onset_above_band_gap_eV": 0.04, "onset_of_direct_absorption_at_10_per_μm_eV": 2.91, "direct_absorption_at_589_nm_per_μm": 0, "efficiency_of_an_ideal_solar_cell_0.5_μm_thick_by_direct_absorption_percent": 6.1}, "ground_state": {"method": "r²SCAN+rVV10", "program": "dft", "energy_above_hull_meV_per_atom": 13, "magnetic_order": "ferromagnetic", "kind_of_order_is_decided_in_this_method": false}, "notes_on_the_results": {"notes": ["Every transition is moved up by 2.01 eV, which makes the least direct gap 2.87 eV, as in HSE06. The band gap in HSE06 is 2.83 eV, and without a phonon or the flip of a spin nothing is absorbed between the two.", "The transition across r²SCAN+rVV10's least direct gap, at a point near k = (0.25, 0.43, −0.24), is weak: its Kane energy 2|p|²/m is 0.12 eV, as a mean over polarisations. No transition at that point up to 3.0 eV higher has a mean Kane energy of 1 eV. But absorption is strong just above that gap, so the transition across the least direct gap doesn't describe the edge.", "Some polarisation reaches 1 per μm at 2.87 eV, and at 3.06 eV all of them do, a spread of 0.20 eV. The first polarisation lies at 39° from a and the last at 12° from c, 87° apart.", "Up to 10 eV, the mean ε₂, smoothed, has 5 peaks, of which the lowest in energy and the most prominent are 1.2 at 3.0 eV, 1.1 at 3.9 eV, 1.9 at 6.5 eV and 3.0 at 9.4 eV.", "Sunlight (AM1.5G) offers 2.9 mA/cm² above the band gap of 2.83 eV, of which a film 500 nm thick on a mirror, with no reflection at its front, absorbs 2.6. With only the radiative loss of a perfect absorber with that gap, a film's efficiency would be 6.1%. That is as uncertain as the absorption near the edge.", "The shift exceeds the gap that it corrects, so the strength of the absorption near the edge is uncertain. Where that absorption is strong, the index is uncertain too, even at long wavelengths. In a magnet one shift for all transitions is crude, and those within an ion's own shell, which colour many such crystals, are missing. Local fields would lower the index and the absorption most for light polarised perpendicular to its layers. In our tests on four layered semiconductors, that index less the one within the layers was 0.2 to 0.6 too high, so a large birefringence may be half the real one, and a small one many times too small or of the wrong sign. If p, d or f levels of Bi form a band edge, spin–orbit coupling mixes them, which can brighten a weak or forbidden transition, though not one that parity forbids, and can shrink the spread between polarisations.", "The remaining notes are on the crystal's structure and ground state.", "The magnetic order is undecided, since the lowest states are too close to rank with confidence."]}, "run_times": {"this_property": ["HSE06 single point with band energies (15 atoms, 40 k-points, bands at 6 k-points, spin-polarised): 54 s on 16 vCPUs (AMD EPYC).", "r²SCAN+rVV10 single point with independent-particle optics, 2 runs (15 atoms, 256 k-points, spin-polarised): 73 s (1 k-point for the optics, 20 empty bands) and 9.8 min (44 empty bands) on 16 vCPUs (AMD EPYC).", "Together these used 3.2 vCPU-hours."]}}